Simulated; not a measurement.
{"formula": "Cs2CdGe3Se8", "space_group": "P2_12_12_1", "property": "relaxed structure and ground state", "method": {"name": "AM05", "program": "VASP 6.6.1", "in_general": "The crystal is relaxed with density functional theory in VASP, a plane-wave PAW code, using AM05, a GGA functional, with spin. DFT starts from a learned potential's guess (PET-MAD or PET-OMat) where that lies near the starting structure, and from the starting structure too where the guess goes far. A few collinear magnetic orders are tried wherever a moment survives, and the relaxation keeps the starting symmetry unless such an order lowers it. All this is at 0 K, for perfectly ordered crystals, without zero-point energy, spin–orbit coupling, a Hubbard U or long-range dispersion forces. VASP gives the energies, forces and stresses, and our own optimiser moves the atoms and the cell, with the stress corrected for the finite cutoff."}, "values": {"volume_Å3_per_atom": 34.35, "density_g_per_cm3": 4.24, "formation_energy_eV_per_atom": -0.637, "band_gap_eV": 1.67, "least_direct_gap_eV": 1.67, "magnetic_order": "none"}, "structure": {"cell": {"a": 7.792, "b": 13.756, "c": 17.945}, "sites": [["Cs", "4a", 0.2196, 0.2136, 0.3479], ["Cs", "4a", 0.244, 0.1244, 0.9453], ["Cd", "4a", 0.0172, -0.0059, 0.6502], ["Ge", "4a", 0.0206, 0.5327, 0.3466], ["Ge", "4a", 0.2299, 0.5499, 0.68], ["Ge", "4a", 0.2412, 0.5461, 0.0203], ["Se", "4a", -0.0001, 0.9256, 0.2605], ["Se", "4a", 0.0035, 0.4212, 0.4512], ["Se", "4a", 0.0066, 0.118, 0.7629], ["Se", "4a", 0.0126, 0.1051, 0.5289], ["Se", "4a", 0.2066, 0.3836, 0.6402], ["Se", "4a", 0.2241, 0.1302, 0.1513], ["Se", "4a", 0.2341, 0.3786, 0.0585], ["Se", "4a", 0.2384, 0.3691, 0.8447]], "relaxed_in": "AM05", "starting_structure": "a measured one from the Crystallography Open Database", "before_relaxation": {"space_group": "P2_12_12_1", "cell": {"a": 7.705, "b": 12.682, "c": 17.821}, "sites": [["Cs", "4a", 0.2319, 0.1877, 0.3469], ["Cs", "4a", 0.2455, 0.1227, 0.9483], ["Cd", "4a", 0.0206, 0.0009, 0.6529], ["Ge", "4a", 0.0205, 0.527, 0.3455], ["Ge", "4a", 0.2355, 0.5508, 0.6759], ["Ge", "4a", 0.2397, 0.5618, 0.0166], ["Se", "4a", 0.002, 0.9136, 0.2626], ["Se", "4a", 0.0029, 0.4026, 0.4477], ["Se", "4a", 0.0079, 0.1244, 0.7716], ["Se", "4a", 0.0149, 0.1254, 0.5337], ["Se", "4a", 0.2187, 0.3691, 0.6398], ["Se", "4a", 0.2219, 0.1349, 0.1502], ["Se", "4a", 0.2316, 0.3803, 0.0514], ["Se", "4a", 0.2381, 0.3667, 0.8421]]}}, "measured": ["Measured at an unlisted temperature: a = 7.705 Å, b = 12.682 Å and c = 17.821 Å (Morris et al., Chemistry of Materials, 2013; COD 4001810). The relaxed volume is 10.5% larger. In the measured cell, the relaxed fractional coordinates put the farthest atom 0.34 Å from its measured place. One Cs atom's nearest Cs in the measured crystal lies at 4.33 Å, and in the relaxed one those two lie 4.98 Å apart. Either the calculation or the measurement may be at fault, since published coordinates are often much less sure than the cell."], "notes_on_the_results": {"notes": ["Relaxed Cs₂CdGe₃Se₈: space group P2_12_12_1, 56 atoms in the primitive cell, 34.35 Å³ per atom, 4.24 g/cm³", "Neighbours: Cs1 has 8 Se at 3.71 to 4.22 Å [2 more Se at 4.59 to 4.62 Å]. Cs2 has 9 Se at 3.70 to 4.04 Å. Cd has 4 Se at 2.63 to 2.66 Å [CdSe₄ tetrahedron, angles 99 to 116°]. Ge1, Ge2 and Ge3 have 4 Se at 2.31 to 2.43 Å [GeSe₄ tetrahedron, angles 97 to 117°]. Se1, Se2 and Se5 have 2 Ge at 2.38 to 2.43 Å (83 to 104° apart) and 2 Cs at 3.80 to 4.22 Å. Se3 and Se6 have 1 Ge at 2.31 to 2.33 Å, 1 Cd at 2.64 to 2.65 Å (Ge–Se–Cd 96 to 105°) and 2 Cs at 3.70 to 3.78 Å. Se4 has 1 Ge at 2.31 Å, 1 Cd at 2.66 Å (Ge–Se–Cd 97°) and 3 Cs (1 at 3.92, 1 at 3.98 and 1 at 4.04 Å). Se7 has 2 Ge at 2.40 and 2.41 Å (82° apart) and 3 Cs (1 at 3.82, 1 at 3.97 and 1 at 4.04 Å). Se8 has 1 Ge at 2.31 Å, 1 Cd at 2.63 Å (Ge–Se–Cd 103°) and 1 Cs at 3.82 Å. The shortest Ge–Ge distance is 3.16 Å and Cd–Ge 3.69 Å.", "Formation energy: −0.637 eV per atom, from bcc Cs (space group Im-3m), hcp Cd (space group P6_3/mmc), Ge (space group Fd-3m) and trigonal Se (space group P3_121).", "Magnetism: no moments survive from a start with parallel spins.", "Band gap (AM05): 1.67 eV, direct, at Γ."]}, "run_times": {"this_calculation": ["The learned potential PET-MAD, first guess at the structure, which DFT may not use (56 atoms): 22 s on 4 vCPUs (AMD EPYC).", "VASP, AM05 single point, 2 runs (56 atoms): 18 min (12 k-points) and 4.3 h (4 k-points, spin-polarised, light settings) on 32 vCPUs (AMD EPYC).", "The learned potential PET-OMat, finite-difference Hessian to precondition DFT's relaxation (56 atoms): 22 s on 4 vCPUs (AMD EPYC).", "VASP, AM05 relaxation (56 atoms, 4 k-points, 10 steps): 1.7 h on 32 vCPUs (AMD EPYC).", "VASP, AM05 single point with band energies (56 atoms, 6 k-points, bands at 51 k-points): 74 min on 32 vCPUs (AMD EPYC).", "Together these used 240 vCPU-hours."]}}